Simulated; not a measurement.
{"formula": "CuMn2Te4", "space_group": "Fd-3m", "property": "band gap", "method": {"name": "HSE06, without phonons or spin–orbit coupling", "program": "dft", "known_error": "In our tests HSE06 left no gap in two magnets that are measured to have one of about 1 eV or more."}, "notes": ["The calculation keeps the crystal's symmetry, so it could miss a gap that needs orbitals or charges to order, or atoms to pair.", "The remaining notes are on the crystal's structure and ground state.", "r²SCAN+rVV10 can give a metal moments that are too large, or that the real one lacks, and can choose the wrong order."], "structure": {"origin_choice": 2, "cell": {"a": 11.236}, "sites": [["Cu", "8a", 0.125, 0.125, 0.125], ["Mn", "16d", 0.5, 0.5, 0.5], ["Te", "32e", 0.2552, 0.2552, 0.2552]], "relaxed_in": "r²SCAN+rVV10", "starting_structure": "a calculated one, made by putting other elements into a structure from the Materials Project or the Crystallography Open Database and relaxing it with the learned potential PET-OMat"}, "values": {"band_gap_eV": 0.0}, "ground_state": {"method": "r²SCAN+rVV10", "program": "dft", "energy_above_hull_meV_per_atom": 0, "band_gap_eV": 0.0, "band_gap_with_spin_orbit_eV": 0.0, "magnetic_order": "ferromagnetic"}, "notes_on_the_results": {"notes": ["It isn't counted as a half-metal in HSE06: the minority spin has a gap of 0.78 eV, but the Fermi level lies at or beyond its lower edge."]}, "run_times": {"this_property": ["HSE06 single point with band energies, 2 runs (14 atoms, 4×4×4 k-mesh, bands at 3 k-points, spin-polarised): 64 to 86 s each on 32 vCPUs (AMD EPYC).", "PBEsol+U single point, 2 runs (14 atoms, 2×2×2 k-mesh, spin-polarised): 8 to 10 s each on 4 vCPUs (AMD EPYC).", "PBEsol+U search for the lowest filling of the orbitals (14 atoms, 2×2×2 k-mesh, spin-polarised, light settings): 9 s on 4 vCPUs (AMD EPYC).", "Together these used 82 vCPU-minutes."]}}